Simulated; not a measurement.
{"formula": "TeS", "space_group": "P2_12_12_1", "property": "large polarons", "method": {"name": "r²SCAN+rVV10, by Fröhlich's model and Feynman's solution of it, from the band masses, the Born charges and the vibrations at Γ, with the response to a field in r²SCAN", "program": "dft", "known_error": "In our tests on six simple semiconductors and halides, the electrons' coupling lay within 20% of the value that follows from measurements in five (listed by Devreese, arXiv:cond-mat/0004497) and was half of it in CuCl (whose measured phonon we took from memory), and holes, edges of d or f bands and compounds of Pb, Bi or Po weren't tested."}, "notes": ["Spin–orbit coupling is left out. Where an edge is made of the levels of Te, other than s levels, it can change that carrier's mass severalfold, and the other values change with the mass.", "Masses are in electron masses, at the polar phonons' energy from each band edge, and α is the Fröhlich coupling. The model leaves out short-range forces, which can trap a carrier whatever its α.", "Here k is in the reciprocal vectors of the cell that is given.", "The remaining notes are on the crystal's structure and ground state.", "Without spin–orbit coupling, a narrow gap in r²SCAN+rVV10 of a compound of Sb, Te, Hg or Tl can be too wide as well as too narrow."], "caution": "Some of these results are doubtful; see the notes after them.", "values": {"electron_frohlich_coupling": null, "electron_polaron_binding_meV": null, "electron_polaron_mass_m_e": null, "hole_frohlich_coupling": null, "hole_polaron_binding_meV": null, "hole_polaron_mass_m_e": null, "mean_longitudinal_polar_phonon_meV": null}, "structure": {"cell": {"a": 6.625, "b": 7.472, "c": 10.434}, "sites": [["Te", "4a", 0.2208, 0.0375, 0.3925], ["Te", "4a", 0.2554, 0.3637, 0.6928], ["S", "4a", 0.0764, 0.5583, 0.552], ["S", "4a", 0.1279, 0.0796, 0.6133]], "relaxed_in": "r²SCAN+rVV10", "starting_structure": "a calculated one from the Alexandria database"}, "ground_state": {"method": "r²SCAN+rVV10", "program": "dft", "energy_above_hull_meV_per_atom": 95, "magnetic_order": "none"}, "notes_on_the_results": {"notes": ["A polar vibration is so soft that the coupling depends on small errors in the forces. The lowest polar one lies at 36 cm⁻¹, and its kinetic energy is 82% Te and 18% S. Adding (2.5 meV)² to the square of each vibration's energy changes the coupling by more than our limit of 8%.", "ε∞ is 8.69 and ε₀ is 13.1, and 1/ε∞ − 1/ε₀, as a mean over directions, is 0.0330. The longitudinal polar modes that screen most lie between 6 and 37 meV. One mean stands for them only roughly. Of all this, only ε∞ counts as a value.", "Electrons, at a point near k = (0.42, 0.22, 0): the conductivity mass is 0.72, and α uses ⟨√m⟩² = 0.96. Summed over the polar modes, α is 1.00, and with a mean phonon of 16 meV the length √(ħ/2mω) is 15.6 Å. The polaron is bound by 16.6 meV, and its mass is 0.92. With the band's anisotropy, the coupling is taken to add to the polaron's mass as α = 1.39 would in a round band. By direction and band, the masses run from about 0.29 to 3.9 or more, so one mass stands for them only roughly. None of these numbers for the electrons counts as a value, since they rest on that soft vibration.", "Holes, at the zone-boundary point k = (0, 0.5, 0): the conductivity mass is 0.93, and α uses ⟨√m⟩² = 0.95, over 2 bands. Summed over the polar modes, α is 0.94, and with a mean phonon of 16 meV the length √(ħ/2mω) is 15.7 Å. The polaron is bound by 15.5 meV, and its mass is 1.1. With the band's anisotropy, the coupling is taken to add to the polaron's mass as α = 1.13 would in a round band. By direction and band, the masses run from about 0.52 to 2.3 or more, so one mass stands for them only roughly. None of these numbers for the holes counts as a value, since they rest on that soft vibration.", "With so narrow a calculated gap, ε∞ and a light band's mass can be far off, and the polarons' values with them.", "The remaining notes are on the crystal's structure and ground state.", "Another structure of this formula, one built by analogy with a form of TeSe, in space group P1, lies 56 meV per atom below the crystal."]}, "run_times": {"this_property": ["r²SCAN+rVV10 finite-difference Γ-point phonons with their ground state (16 atoms, 48 k-points): 6.4 min on 16 vCPUs (Intel Xeon).", "r²SCAN DFPT permittivity and Born charges with their ground state (16 atoms, 48 k-points, further k-points of its own for the field's response): 51 s on 16 vCPUs (AMD EPYC).", "r²SCAN+rVV10 single point with band energies, 2 runs (16 atoms, 24 k-points): 33 s (bands at 56 k-points) and 58 s (bands at 197 k-points) on 16 vCPUs (Intel Xeon).", "r²SCAN+rVV10 single point with band energies (16 atoms, 24 k-points, bands at 1 k-point): 20 s on 4 vCPUs (Intel Xeon).", "Together these used 2.4 vCPU-hours."]}}